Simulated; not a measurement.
{"formula": "GdAlO3", "space_group": "R-3c", "property": "electronic permittivity and Born charges", "method": {"name": "HSE06 perturbation theory, with the ions held, on the structure from r²SCAN, in its magnetic order", "program": "dft", "known_error": "In our tests of HSE06 on 15 magnetic insulators, beside four in which it gave no value or didn't finish, the electronic permittivity was typically 6% from the measured one, and no crystal's mean error was much over 10%, except in two compounds of Eu, whose values were 20 and 51% too high."}, "notes": ["The indices and the reflectance, at normal incidence, hold well below the gap and above the vibrations, and the polarisability is by Clausius and Mossotti's relation. A single permittivity is a mean over directions, and the single index and the reflectance follow from the mean electronic permittivity. The principal indices are listed lowest first, and the birefringence is their spread.", "Tensors have x along a and y in the plane of a and b, and a Born tensor is that of the atom at its site's listed position, with a row for each direction of the field.", "The structure's stability wasn't tested in HSE06.", "The remaining notes are on the crystal's structure and ground state.", "The gap in r²SCAN is typically 20 to 30% too narrow, by our tests.", "r²SCAN can choose the wrong magnetic order, or give one to a crystal that really has none."], "structure": {"cell": {"a": 5.29, "c": 12.74}, "sites": [["Gd", "6a", 0, 0, 0.25], ["Al", "6b", 0, 0, 0], ["O", "18e", 0.4347, 0, 0.25]], "relaxed_in": "r²SCAN", "starting_structure": "a calculated one from the Open Quantum Materials Database"}, "values": {"electronic_permittivity": 4.0, "refractive_index": 2.0, "principal_refractive_indices": [1.975, 2.011, 2.011], "birefringence": 0.036, "reflectance_below_the_gap": 0.111, "electronic_polarisability_Å3_per_formula_unit": 6.14, "electronic_permittivity_tensor": [[4.04, 0, 0], [0, 4.04, 0], [0, 0, 3.9]], "born_charges_e": [{"site": "Gd", "mean": 4.07, "tensor": [[4.17, 0, 0], [0, 4.17, 0], [0, 0, 3.86]]}, {"site": "Al", "mean": 2.97, "tensor": [[3.03, 0.2, 0], [-0.2, 3.03, 0], [0, 0, 2.86]]}, {"site": "O", "mean": -2.35, "tensor": [[-2.43, 0, 0], [0, -2.36, -0.06], [0, -0.07, -2.24]]}]}, "ground_state": {"method": "r²SCAN", "program": "dft", "energy_above_hull_meV_per_atom": 10, "magnetic_order": "antiferromagnetic"}, "notes_on_the_results": {"notes": ["The remaining notes are on the crystal's structure and ground state.", "The crystal lies 10 meV per atom above another structure of this formula, a measured one (COD 2014561) in space group Pnma."]}, "run_times": {"this_property": ["HSE06 single point (10 atoms, 3×3×3 k-mesh, spin-polarised): 14 s on 16 vCPUs (AMD EPYC).", "HSE06 DFPT permittivity and Born charges with their ground state (10 atoms, 3×3×3 k-mesh, 4×4×4 k-mesh for the field's response in a reduced basis, 8×8×8 k-mesh for the sum of the electric susceptibility, 3×3×3 k-mesh for the exact exchange in that response, spin-polarised): 8.6 min on 16 vCPUs (AMD EPYC).", "Together these used 2.4 vCPU-hours."]}}